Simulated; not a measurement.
{"formula": "Sc2CoAl3", "space_group": "P6_3/mmc", "property": "magnetocrystalline anisotropy and orbital moments", "method": {"name": "r²SCAN with spin–orbit coupling, in the projected form, by second variation, summed by tetrahedra", "program": "dft", "known_error": "On 20 ferromagnetic metals in our tests, given their measured structures and orders, it had the measured easy direction for 16 and the anisotropy constant within a factor of two for 10, but another order can reverse its sign. r²SCAN has no unique form for spins that can tilt. On 60 random magnets with small cells, in the DFT code but with smearing, older PAW data and coarser k-meshes, the spin–orbit part in its multicollinear form, which we trust less, differed from the projected form's by a median of 21%, and had the other sign for 6. In the projected form, second variation came within 10% of self-consistent runs for 56 of the 58 of those that had both."}, "notes": ["The anisotropy is for 0 K, and includes the dipolar energy. We haven't tested the orbital moments against measurements.", "The remaining notes are on the crystal's structure and ground state.", "r²SCAN can give a metal moments that are too large, or that the real one lacks, and can choose the wrong order."], "values": {"anisotropy_constant_MJ_per_m3": 0.11, "anisotropy_energy_meV_per_magnetic_atom": 0.071, "easy_axis": "c", "direction_is_clear_of_the_k_point_error": true, "orbital_moments_μB": {"spins along c": {"Sc": -0.006, "Co": 0.048}, "spins along a": {"Sc": -0.006, "Co": 0.034}}}, "structure": {"cell": {"a": 5.268, "c": 8.238}, "sites": [["Sc", "4f", "1/3", "2/3", 0.0564], ["Co", "2a", 0, 0, 0], ["Al", "6h", 0.8358, 0.6716, 0.25]], "relaxed_in": "r²SCAN", "starting_structure": "a calculated one from the Open Quantum Materials Database"}, "ground_state": {"method": "r²SCAN", "program": "dft", "energy_above_hull_meV_per_atom": 0, "magnetic_order": "ferrimagnetic"}, "notes_on_the_results": {"notes": ["Spin–orbit coupling is added to the collinear state by second variation. In r²SCAN the spin moments within atomic spheres are Sc 0.22, Co −0.66 μB.", "The easy axis is c. Spins at right angles to it, along a, cost 0.071 meV per magnetic atom more, so K = 0.115 MJ/m³, to within about 0.006 from the k-points and how they are summed.", "In meV per magnetic atom, the energy along a less that along c is made of +0.067 from spin–orbit coupling in second variation with smearing, +0.002 from removing the smearing and +0.002 from the dipolar fields between the atoms (without a sample's shape). Half the change in each element's spin–orbit energy is Sc +0.001, Co +0.065, Al +0.001. That splits what two elements cause together equally between them, and would add up to the first part if second order were exact.", "Orbital moments are means over a site's atoms, projected on orthogonalised (Löwdin) atomic orbitals, in second variation, and positive where parallel to the atom's spin.", "The dipolar part is summed over the spin density of the run without spin–orbit coupling. It leaves out each atom's field on itself, taking an atom to be all the points that lie nearest to it. With touching spheres as the atoms, it would be +0.003 meV per magnetic atom, in place of +0.002.", "In its projected form, r²SCAN sees the spin density only along the direction that is being tested, so a tilt of the spins away from that direction has no exchange field.", "The finest k-mesh has 1,960 points. The directions' energies are summed on it by tetrahedra, which have no smearing but converge more slowly with the k-mesh. The density, the spin and orbital moments and the elements' shares have a Gaussian smearing of 0.1 eV. The PAW data and the cutoff, of 561 eV, are the defaults of the DFT code."]}, "run_times": {"this_property": ["r²SCAN single point (12 atoms, 245 k-points, spin-polarised): 30 s on 4 vCPUs (Intel Xeon).", "NumPy and SciPy, dipolar sum over the spin density: 10 s on 4 vCPUs (Intel Xeon).", "r²SCAN single point with force-theorem magnetic anisotropy, continued from the converged state (12 atoms, 245 k-points, 1,960-point k-mesh for the non-self-consistent bands, spin-polarised): 2.7 min on 4 vCPUs (Intel Xeon).", "Together these used 14 vCPU-minutes."]}}